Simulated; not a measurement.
{"formula": "CsCO2N6", "space_group": "P2_1/c", "property": "orbital make-up of the electronic states", "method": {"name": "r²SCAN, with Löwdin's projections of the states", "program": "our DFT code", "known_error": "In our tests on 61 crystals, our DFT code and VASP agreed within 0.05 eV on a centre and 1 point on a share nine times in ten, but another choice of orbitals often changes a share by 10 to 60% of itself, and typically moves a centre by 0.1 eV, or by 0.3 for an early metal's d and 0.7 for a metal's p."}, "notes": ["Our DFT code projects the states on free atoms' orbitals, made orthogonal by Löwdin's method, and our own script averages over energy, so counts and shares are approximate.", "A shell's centre is the mean energy of the middle 80% of its filled states, over all its element's atoms, and its marks are the means around their 10% and 90% points. Its count includes its share of the bonds, so a formally empty shell has one too.", "Energies are from the valence-band top, and states are counted down to −12 eV, or −17 for Cs 5p. A shell may have gaps between its marks, so its centre is a mean and needn't be a level. Weight in a distant band can pull a mark far out, and the centre too.", "The shares of the highest filled and the lowest empty state are means over any states that are degenerate with them. Those within 0.3 eV can differ, since a flatter band nearby can outweigh that state.", "The rest of the states lies in shells that aren't named, such as most elements' outer s, or in no orbital, as between the atoms. Most metals' empty p shells aren't projected on, so their neighbours' counts and shares take in part of that weight.", "The empty d shell of Cs isn't projected on, so the other atoms' shares take in part of that weight.", "These states are calculated without spin–orbit coupling, which would split Cs 5p.", "The remaining notes are on the crystal's structure and ground state.", "The gap in r²SCAN is typically 20 to 30% too narrow, by our tests."], "caution": "Some of these results are doubtful; see the notes after them.", "structure": {"cell": {"a": 5.666, "b": 12.574, "c": 8.842, "beta": 92.12}, "sites": [["Cs", "4e", 0.2102, 0.1472, 0.0693], ["C", "4e", 0.4121, 0.5356, 0.0273], ["O", "4e", 0.3018, 0.607, 0.5653], ["O", "4e", 0.4869, 0.1666, 0.7416], ["N", "4e", 0.1071, 0.6411, 0.0308], ["N", "4e", 0.1776, 0.5706, 0.7892], ["N", "4e", 0.1979, 0.631, 0.1666], ["N", "4e", 0.2396, 0.5821, 0.9403], ["N", "4e", 0.3388, 0.6178, 0.7049], ["N", "4e", 0.3875, 0.5668, 0.169]], "relaxed_in": "r²SCAN", "starting_structure": "a measured one from the Crystallography Open Database"}, "values": {"filled_shells": {"Cs 5p": {"electrons_per_atom": 6.0, "centre_eV": -5.88, "lower_mark_eV": -6.3, "upper_mark_eV": -5.4}, "C 2p": {"electrons_per_atom": 2.2, "centre_eV": -6.16, "lower_mark_eV": -11.1, "upper_mark_eV": -1.2}, "O 2p": {"electrons_per_atom": 4.5, "centre_eV": -2.72, "lower_mark_eV": -7.8, "upper_mark_eV": -0.5}, "N 2p": {"electrons_per_atom": 2.9, "centre_eV": -4.38, "lower_mark_eV": -9.9, "upper_mark_eV": -0.8}}, "shares_within_0.3_eV_of_the_valence_band_top_percent": {"N 2p": 68, "O 2p": 22, "C 2p": 3, "the rest": 6}, "shares_within_0.3_eV_of_the_conduction_band_bottom_percent": {"N 2p": 64, "C 2p": 25, "O 2p": 7, "the rest": 5}, "shares_of_the_highest_filled_state_percent": {"N 2p": 68, "O 2p": 22, "C 2p": 4, "the rest": 6}, "shares_of_the_lowest_empty_state_percent": {"N 2p": 64, "C 2p": 24, "O 2p": 7, "the rest": 5}}, "ground_state": {"method": "r²SCAN", "program": "our DFT code", "energy_above_hull_meV_per_atom": 679, "magnetic_order": "none"}, "notes_on_the_results": {"notes": ["What a shell has below the lowest energy that is counted, as in the 2s bands of N, O and F, is left out, so its count can be short. That limit may run through a band here, so the marks and centres of C 2p may depend on it.", "The highest energy at which Cs 5p holds most of the states is −5.54 eV, and the next band begins 0.90 eV above that."]}, "run_times": {"this_property": ["Our DFT code, r²SCAN single point with density of states (40 atoms, 45 k-points, 350-point k-mesh for the density of states): 1.7 min on 16 vCPUs (AMD EPYC)."]}}